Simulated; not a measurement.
{"material": "Si₀.₀₆₂₅Ge₀.₉₃₇₅/Si₀.₄₆₈₇₅Ge₀.₅₃₁₂₅ on Si₀.₂₅Ge₀.₇₅(001)", "family": "junctions of silicon, germanium and tin", "design": {"substrate": "Si0.25Ge0.75", "face": "001", "first": "Si0.0625Ge0.9375", "second": "Si0.46875Ge0.53125"}, "junction": "Si₀.₀₆₂₅Ge₀.₉₃₇₅/Si₀.₄₆₈₇₅Ge₀.₅₃₁₂₅ on Si₀.₂₅Ge₀.₇₅(001)", "substrate": "Si0.25Ge0.75", "face": "001", "method": "VASP. Each layer is strained to the substrate's lattice and relaxed in r²SCAN+rVV10. Its band edges are HSE06's, plus the shift that spin–orbit coupling gives the valence edge in r²SCAN. A superlattice of the two, relaxed in r²SCAN, lines them up. An alloy's conduction edge is the centre of its lowest unfolded valley. Its valence edge comes from the centre of its cell's three top levels, split again by the standard three-band formula, with its parents' calculated splitting under this strain and the cell's own strength of spin–orbit coupling.", "check_against_measurements": {"summary": "Against 19 measured junctions on (001), the barrier for holes missed by 0.10 eV on average, which passed narrowly. Most were measured by only one laboratory each, 17 have pure silicon as one side, and only three differ in tin, by up to 10%. The four barriers for electrons all join silicon to alloys with at most 35% germanium, so those in germanium-rich or tin alloys are unchecked, as are junctions of germanium with its tin alloys, the (110) face and the gaps.", "properties": {"barrier for holes": {"bar": "met", "least_change_taken_as_resolved": "0.2 eV"}, "barrier for electrons": {"bar": "missed, with only four measured junctions against the six needed, though those were 0.05 eV off on average", "least_change_taken_as_resolved": "0.2 eV"}}}, "limits": "The atoms are at rest and the interfaces abrupt. Each layer is taken as coherent and uniform, whether or not it could be grown so. This method's gaps are mostly too small, by up to about 0.3 eV in cubic III–V compounds, 0.5 in cubic II–VI ones and 0.9 in ZnO, so it can close a narrow gap that is really open. Against the centre of the top levels in cells of 256 atoms, in r²SCAN without spin–orbit coupling, an alloy's valence edge was mostly within 0.04 eV, but up to 0.12 too low in alloys of very unlike anions, whose highest, partly localised level lay up to 0.18 above it. The small cell also mixes the valleys, so the conduction edge can lie 0.3 eV above the cell's lowest level, and is then uncertain by about 0.1.", "definition": "A barrier is the step in energy that a carrier meets in passing from the first layer into the second, as the mean of the superlattice's two interfaces. For electrons it is the second layer's conduction edge less the first's, and for holes the first layer's valence edge less the second's.", "barriers_eV": {"HSE06": {"electrons": -0.272, "holes": 0.273}, "HSE06 with spin–orbit coupling": {"electrons": -0.272, "holes": 0.33}}, "alignment_as_calculated": "of type II, with electrons in the second layer and holes in the first, whose edges lie 0.51 eV apart", "first_layer": {"material": "Si0.0625Ge0.9375", "cell": "one special quasirandom structure of 32 atoms", "unstrained_a_by_Vegards_law_A": 5.637, "mean_strain_in_plane_percent": -0.73, "strain_along_growth_axis_percent": 0.51, "mean_tensile_stress_in_plane_GPa": -1.1, "mean_bond_lengths_A": {"Ge–Ge": 2.438, "Si–Ge": 2.4}, "band_gap_eV": {"HSE06": 0.87, "HSE06 with spin–orbit coupling": 0.778}, "HSE06_valleys_above_conduction_edge_eV": {"L": [0.0, 0.0, 0.0, 0.0], "Δ": [0.09, 0.08, 0.19], "X": [0.27, 0.25, 0.33], "Γ": [0.27]}, "splitting_of_top_two_valence_bands_from_its_parents_under_this_strain_eV": 0.063, "small_cells_own_highest_level_above_the_valence_edge_eV": -0.002, "structure_before_relaxing": {"cell_A": [[7.914, 0.0, 0.0], [0.0, 7.914, 0.0], [0.0, 0.0, 11.352]], "symbols": ["Ge", "Si", "Ge", "Ge", "Ge", "Ge", "Ge", "Ge", "Ge", "Ge", "Ge", "Ge", "Ge", "Ge", "Ge", "Ge", "Ge", "Ge", "Ge", "Ge", "Ge", "Ge", "Ge", "Si", "Ge", "Ge", "Ge", "Ge", "Ge", "Ge", "Ge", "Ge"], "positions_A": [[0.0, 0.0, 0.709], [1.978, 0.0, 2.128], [1.978, 1.978, 3.547], [0.0, 1.978, 4.966], [0.0, 0.0, 6.385], [1.978, 0.0, 7.804], [1.978, 1.978, 9.223], [0.0, 1.978, 10.642], [0.0, 3.957, 0.709], [1.978, 3.957, 2.128], [1.978, 5.935, 3.547], [0.0, 5.935, 4.966], [0.0, 3.957, 6.385], [1.978, 3.957, 7.804], [1.978, 5.935, 9.223], [0.0, 5.935, 10.642], [3.957, 0.0, 0.709], [5.935, 0.0, 2.128], [5.935, 1.978, 3.547], [3.957, 1.978, 4.966], [3.957, 0.0, 6.385], [5.935, 0.0, 7.804], [5.935, 1.978, 9.223], [3.957, 1.978, 10.642], [3.957, 3.957, 0.709], [5.935, 3.957, 2.128], [5.935, 5.935, 3.547], [3.957, 5.935, 4.966], [3.957, 3.957, 6.385], [5.935, 3.957, 7.804], [5.935, 5.935, 9.223], [3.957, 5.935, 10.642]]}, "structure_after_relaxing": {"cell_A": [[7.914, 0.0, 0.0], [0.0, 7.914, 0.0], [0.0, 0.0, 11.331]], "symbols": ["Ge", "Si", "Ge", "Ge", "Ge", "Ge", "Ge", "Ge", "Ge", "Ge", "Ge", "Ge", "Ge", "Ge", "Ge", "Ge", "Ge", "Ge", "Ge", "Ge", "Ge", "Ge", "Ge", "Si", "Ge", "Ge", "Ge", "Ge", "Ge", "Ge", "Ge", "Ge"], "positions_A": [[0.027, 0.0, 0.732], [1.983, 0.004, 2.118], [1.979, 1.951, 3.517], [0.005, 1.974, 4.951], [0.0, 0.005, 6.38], [1.983, 0.005, 7.796], [2.006, 1.978, 9.23], [0.004, 1.974, 10.629], [0.0, 3.957, 0.708], [1.983, 3.953, 2.118], [1.983, 5.963, 3.511], [0.005, 5.94, 4.951], [0.005, 3.952, 6.374], [1.983, 3.952, 7.797], [1.979, 5.936, 9.206], [0.004, 5.94, 10.629], [3.93, 0.027, 0.708], [5.931, 0.004, 2.119], [5.935, 1.978, 3.541], [3.952, 1.974, 4.951], [3.957, 0.0, 6.374], [5.931, 0.005, 7.796], [5.908, 1.974, 9.236], [3.953, 1.974, 10.63], [3.956, 3.93, 0.685], [5.93, 3.953, 2.119], [5.931, 5.936, 3.536], [3.952, 5.94, 4.951], [3.952, 3.957, 6.368], [5.931, 3.952, 7.796], [5.935, 5.94, 9.211], [3.953, 5.94, 10.629]]}}, "second_layer": {"material": "Si0.46875Ge0.53125", "cell": "one special quasirandom structure of 32 atoms", "unstrained_a_by_Vegards_law_A": 5.548, "mean_strain_in_plane_percent": 0.87, "strain_along_growth_axis_percent": -0.9, "mean_tensile_stress_in_plane_GPa": 1.6, "mean_bond_lengths_A": {"Ge–Ge": 2.448, "Si–Ge": 2.405, "Si–Si": 2.369}, "band_gap_eV": {"HSE06": 0.871, "HSE06 with spin–orbit coupling": 0.836}, "HSE06_valleys_above_conduction_edge_eV": {"Δ": [0.2, 0.2, 0.0], "X": [0.32, 0.3, 0.14], "L": [0.43, 0.44, 0.44, 0.45], "Γ": [1.35]}, "splitting_of_top_two_valence_bands_from_its_parents_under_this_strain_eV": 0.087, "small_cells_own_highest_level_above_the_valence_edge_eV": -0.002, "structure_before_relaxing": {"cell_A": [[7.914, 0.0, 0.0], [0.0, 7.914, 0.0], [0.0, 0.0, 11.007]], "symbols": ["Ge", "Ge", "Ge", "Ge", "Si", "Si", "Si", "Ge", "Ge", "Si", "Ge", "Ge", "Si", "Ge", "Ge", "Ge", "Ge", "Si", "Si", "Si", "Si", "Ge", "Si", "Si", "Ge", "Ge", "Ge", "Si", "Si", "Si", "Ge", "Si"], "positions_A": [[0.0, 0.0, 0.688], [1.978, 0.0, 2.064], [1.978, 1.978, 3.44], [0.0, 1.978, 4.815], [0.0, 0.0, 6.191], [1.978, 0.0, 7.567], [1.978, 1.978, 8.943], [0.0, 1.978, 10.319], [0.0, 3.957, 0.688], [1.978, 3.957, 2.064], [1.978, 5.935, 3.44], [0.0, 5.935, 4.815], [0.0, 3.957, 6.191], [1.978, 3.957, 7.567], [1.978, 5.935, 8.943], [0.0, 5.935, 10.319], [3.957, 0.0, 0.688], [5.935, 0.0, 2.064], [5.935, 1.978, 3.44], [3.957, 1.978, 4.815], [3.957, 0.0, 6.191], [5.935, 0.0, 7.567], [5.935, 1.978, 8.943], [3.957, 1.978, 10.319], [3.957, 3.957, 0.688], [5.935, 3.957, 2.064], [5.935, 5.935, 3.44], [3.957, 5.935, 4.815], [3.957, 3.957, 6.191], [5.935, 3.957, 7.567], [5.935, 5.935, 8.943], [3.957, 5.935, 10.319]]}, "structure_after_relaxing": {"cell_A": [[7.914, 0.0, 0.0], [0.0, 7.914, 0.0], [0.0, 0.0, 10.996]], "symbols": ["Ge", "Ge", "Ge", "Ge", "Si", "Si", "Si", "Ge", "Ge", "Si", "Ge", "Ge", "Si", "Ge", "Ge", "Ge", "Ge", "Si", "Si", "Si", "Si", "Ge", "Si", "Si", "Ge", "Ge", "Ge", "Si", "Si", "Si", "Ge", "Si"], "positions_A": [[-0.034, 0.014, 0.711], [1.995, 0.004, 2.068], [2.009, 2.009, 3.458], [-0.027, 1.978, 4.831], [0.024, 0.012, 6.218], [1.994, 0.031, 7.533], [2.009, 1.951, 8.911], [0.0, 1.979, 10.253], [0.026, 3.944, 0.711], [1.995, 3.952, 2.067], [2.009, 5.904, 3.46], [-0.001, 5.935, 4.868], [-0.032, 3.944, 6.218], [1.994, 3.926, 7.532], [2.01, 5.966, 8.912], [-0.004, 5.936, 10.306], [3.992, 0.012, 0.652], [5.918, 0.03, 2.088], [5.904, 1.95, 3.458], [3.982, 1.978, 4.83], [3.933, 0.011, 6.164], [5.921, 0.026, 7.539], [5.905, 2.006, 8.912], [3.957, 1.979, 10.255], [3.929, 3.946, 0.652], [5.918, 3.927, 2.089], [5.905, 5.966, 3.459], [3.958, 5.935, 4.862], [3.99, 3.945, 6.164], [5.921, 3.93, 7.539], [5.904, 5.905, 8.913], [3.961, 5.936, 10.303]]}}, "superlattice_before_relaxing": {"cell_A": [[7.914, 0.0, 0.0], [0.0, 7.914, 0.0], [0.0, 0.0, 33.491]], "symbols": ["Ge", "Si", "Ge", "Ge", "Ge", "Ge", "Ge", "Ge", "Ge", "Ge", "Ge", "Ge", "Ge", "Ge", "Ge", "Ge", "Ge", "Ge", "Ge", "Ge", "Ge", "Ge", "Ge", "Si", "Ge", "Ge", "Ge", "Ge", "Ge", "Ge", "Ge", "Ge", "Ge", "Si", "Ge", "Ge", "Ge", "Ge", "Ge", "Ge", "Ge", "Ge", "Ge", "Ge", "Ge", "Ge", "Ge", "Ge", "Ge", "Ge", "Ge", "Ge", "Si", "Si", "Si", "Ge", "Ge", "Si", "Ge", "Ge", "Si", "Ge", "Ge", "Ge", "Ge", "Si", "Si", "Si", "Si", "Ge", "Si", "Si", "Ge", "Ge", "Ge", "Si", "Si", "Si", "Ge", "Si", "Ge", "Ge", "Ge", "Ge", "Ge", "Si", "Ge", "Ge", "Ge", "Si", "Si", "Si", "Ge", "Ge", "Ge", "Si"], "positions_A": [[0.027, 0.0, 0.732], [1.983, 0.004, 2.118], [1.979, 1.951, 3.517], [0.005, 1.974, 4.951], [0.0, 0.005, 6.38], [1.983, 0.005, 7.796], [2.006, 1.978, 9.23], [0.004, 1.974, 10.629], [0.0, 3.957, 0.708], [1.983, 3.953, 2.118], [1.983, 5.963, 3.511], [0.005, 5.94, 4.951], [0.005, 3.952, 6.374], [1.983, 3.952, 7.797], [1.979, 5.936, 9.206], [0.004, 5.94, 10.629], [3.93, 0.027, 0.708], [5.931, 0.004, 2.119], [5.935, 1.978, 3.541], [3.952, 1.974, 4.951], [3.957, 0.0, 6.374], [5.931, 0.005, 7.796], [5.908, 1.974, 9.236], [3.953, 1.974, 10.63], [3.956, 3.93, 0.685], [5.93, 3.953, 2.119], [5.931, 5.936, 3.536], [3.952, 5.94, 4.951], [3.952, 3.957, 6.368], [5.931, 3.952, 7.796], [5.935, 5.94, 9.211], [3.953, 5.94, 10.629], [0.027, 0.0, 12.063], [1.983, 0.004, 13.449], [1.979, 1.951, 14.848], [0.005, 1.974, 16.282], [0.0, 3.957, 12.039], [1.983, 3.953, 13.449], [1.983, 5.963, 14.842], [0.005, 5.94, 16.282], [3.93, 0.027, 12.039], [5.931, 0.004, 13.45], [5.935, 1.978, 14.873], [3.952, 1.974, 16.282], [3.956, 3.93, 12.016], [5.93, 3.953, 13.45], [5.931, 5.936, 14.867], [3.952, 5.94, 16.283], [7.879, 0.014, 17.708], [1.995, 0.004, 19.064], [2.009, 2.009, 20.455], [7.886, 1.978, 21.828], [0.024, 0.012, 23.214], [1.994, 0.031, 24.53], [2.009, 1.951, 25.908], [0.0, 1.979, 27.25], [0.026, 3.944, 17.708], [1.995, 3.952, 19.064], [2.009, 5.904, 20.456], [7.913, 5.935, 21.865], [7.882, 3.944, 23.214], [1.994, 3.926, 24.529], [2.01, 5.966, 25.909], [7.91, 5.936, 27.303], [3.992, 0.012, 17.649], [5.918, 0.03, 19.085], [5.904, 1.95, 20.454], [3.982, 1.978, 21.826], [3.933, 0.011, 23.16], [5.921, 0.026, 24.536], [5.905, 2.006, 25.908], [3.957, 1.979, 27.251], [3.929, 3.946, 17.649], [5.918, 3.927, 19.085], [5.905, 5.966, 20.456], [3.958, 5.935, 21.859], [3.99, 3.945, 23.16], [5.921, 3.93, 24.536], [5.904, 5.905, 25.91], [3.961, 5.936, 27.3], [7.879, 0.014, 28.704], [1.995, 0.004, 30.06], [2.009, 2.009, 31.451], [7.886, 1.978, 32.824], [0.026, 3.944, 28.704], [1.995, 3.952, 30.06], [2.009, 5.904, 31.452], [7.913, 5.935, 32.861], [3.992, 0.012, 28.645], [5.918, 0.03, 30.081], [5.904, 1.95, 31.45], [3.982, 1.978, 32.822], [3.929, 3.946, 28.645], [5.918, 3.927, 30.081], [5.905, 5.966, 31.452], [3.958, 5.935, 32.855]]}, "superlattice_after_relaxing": {"cell_A": [[7.914, 0.0, 0.0], [0.0, 7.914, 0.0], [0.0, 0.0, 33.491]], "symbols": ["Ge", "Si", "Ge", "Ge", "Ge", "Ge", "Ge", "Ge", "Ge", "Ge", "Ge", "Ge", "Ge", "Ge", "Ge", "Ge", "Ge", "Ge", "Ge", "Ge", "Ge", "Ge", "Ge", "Si", "Ge", "Ge", "Ge", "Ge", "Ge", "Ge", "Ge", "Ge", "Ge", "Si", "Ge", "Ge", "Ge", "Ge", "Ge", "Ge", "Ge", "Ge", "Ge", "Ge", "Ge", "Ge", "Ge", "Ge", "Ge", "Ge", "Ge", "Ge", "Si", "Si", "Si", "Ge", "Ge", "Si", "Ge", "Ge", "Si", "Ge", "Ge", "Ge", "Ge", "Si", "Si", "Si", "Si", "Ge", "Si", "Si", "Ge", "Ge", "Ge", "Si", "Si", "Si", "Ge", "Si", "Ge", "Ge", "Ge", "Ge", "Ge", "Si", "Ge", "Ge", "Ge", "Si", "Si", "Si", "Ge", "Ge", "Ge", "Si"], "positions_A": [[0.029, 0.003, 0.753], [1.988, 0.005, 2.131], [1.982, 1.951, 3.524], [0.006, 1.974, 4.954], [0.002, 0.006, 6.384], [1.983, 0.005, 7.801], [2.007, 1.978, 9.232], [0.005, 1.974, 10.628], [-0.009, 3.952, 0.729], [1.988, 3.951, 2.122], [1.983, 5.961, 3.517], [0.007, 5.939, 4.96], [0.006, 3.951, 6.378], [1.983, 3.951, 7.801], [1.979, 5.936, 9.208], [0.004, 5.941, 10.628], [3.928, 0.004, 0.713], [5.927, -0.001, 2.133], [5.932, 1.976, 3.551], [3.952, 1.974, 4.959], [3.955, 0.0, 6.379], [5.932, 0.005, 7.799], [5.908, 1.974, 9.238], [3.953, 1.974, 10.629], [3.967, 3.952, 0.688], [5.927, 3.957, 2.141], [5.931, 5.937, 3.552], [3.95, 5.939, 4.959], [3.951, 3.956, 6.373], [5.931, 3.952, 7.799], [5.935, 5.94, 9.213], [3.953, 5.941, 10.629], [0.026, 0.001, 12.059], [1.982, 0.003, 13.439], [1.974, 1.945, 14.838], [0.006, 1.974, 16.278], [0.002, 3.957, 12.036], [1.983, 3.954, 13.449], [1.981, 5.97, 14.838], [-0.0, 5.941, 16.274], [3.93, 0.029, 12.037], [5.931, 0.005, 13.447], [5.939, 1.984, 14.862], [3.951, 1.975, 16.264], [3.955, 3.929, 12.012], [5.931, 3.953, 13.438], [5.933, 5.931, 14.854], [3.956, 5.941, 16.27], [7.884, 0.002, 17.71], [1.985, -0.003, 19.088], [2.005, 2.011, 20.463], [7.886, 1.978, 21.838], [0.024, 0.013, 23.22], [1.995, 0.032, 24.528], [2.009, 1.951, 25.902], [-0.001, 1.98, 27.241], [0.027, 3.957, 17.7], [1.984, 3.96, 19.078], [2.005, 5.903, 20.477], [7.913, 5.934, 21.881], [7.882, 3.943, 23.221], [1.995, 3.926, 24.528], [2.009, 5.967, 25.904], [7.908, 5.936, 27.297], [3.986, 0.004, 17.694], [5.928, 0.023, 19.1], [5.909, 1.95, 20.46], [3.983, 1.978, 21.828], [3.933, 0.012, 23.162], [5.92, 0.027, 24.535], [5.906, 2.007, 25.902], [3.958, 1.98, 27.24], [3.928, 3.955, 17.684], [5.927, 3.934, 19.097], [5.909, 5.966, 20.474], [3.959, 5.934, 21.868], [3.991, 3.944, 23.163], [5.92, 3.929, 24.535], [5.904, 5.904, 25.903], [3.962, 5.935, 27.29], [7.877, 0.016, 28.693], [1.997, 0.006, 30.038], [2.014, 2.003, 31.434], [7.891, 1.971, 32.8], [0.026, 3.942, 28.696], [1.997, 3.95, 30.048], [2.015, 5.909, 31.425], [7.918, 5.94, 32.817], [3.993, 0.013, 28.629], [5.915, 0.032, 30.069], [5.9, 1.948, 31.444], [3.978, 1.972, 32.815], [3.929, 3.945, 28.632], [5.915, 3.925, 30.072], [5.899, 5.967, 31.435], [3.953, 5.94, 32.83]]}, "run_times": ["r²SCAN+rVV10 relaxation of a strained layer in VASP, 2 runs (32 atoms): 1,174 to 2,419 s each on 16 vCPUs (AMD EPYC).", "r²SCAN and HSE06 levels of a strained layer in VASP, 2 runs (32 atoms): 2,152 to 2,617 s each on 16 vCPUs (AMD EPYC, Intel Xeon).", "r²SCAN levels of a strained layer, without and with spin–orbit coupling, in VASP, 2 runs (32 atoms): 581 to 1,389 s each on 16 vCPUs (Intel Xeon).", "r²SCAN relaxation of the superlattice in VASP (96 atoms): 1,339 s on 60 vCPUs (Intel Xeon)."]}